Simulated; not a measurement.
{"formula": "SiP", "space_group": "Cmc2_1", "property": "relaxed structure and ground state", "method": {"name": "r²SCAN", "program": "ABINIT 10.8.3", "in_general": "The crystal is relaxed with density functional theory in ABINIT, a plane-wave PAW code, using r²SCAN, a meta-GGA functional, with spin. DFT starts from a learned potential's guess (PET-MAD or PET-OMat) where that lies near the starting structure, and from the starting structure too where the guess goes far. A few collinear magnetic orders are tried wherever a moment survives, and the relaxation keeps the starting symmetry unless such an order lowers it. All this is at 0 K, for perfectly ordered crystals, without zero-point energy, spin–orbit coupling, a Hubbard U or long-range dispersion forces. ABINIT's PAW files are the JTH set, which was made with PBE."}, "values": {"volume_Å3_per_atom": 21.82, "density_g_per_cm3": 2.25, "formation_energy_eV_per_atom": -0.186, "band_gap_eV": 1.68, "least_direct_gap_eV": 1.78, "magnetic_order": "none"}, "structure": {"cell": {"a": 3.522, "b": 20.532, "c": 14.484}, "sites": [["Si", "4a", 0, 0.0597, 0], ["Si", "4a", 0, 0.1704, 0.0401], ["Si", "4a", 0, 0.2023, 0.6083], ["Si", "4a", 0, 0.2054, 0.4467], ["Si", "4a", 0, 0.4324, 0.9321], ["Si", "4a", 0, 0.4355, 0.0937], ["P", "4a", 0, 0.0007, 0.6335], ["P", "4a", 0, 0.1143, 0.3592], ["P", "4a", 0, 0.2309, 0.9068], ["P", "4a", 0, 0.3107, 0.6361], ["P", "4a", 0, 0.3443, 0.1812], ["P", "4a", 0, 0.4593, 0.404]], "relaxed_in": "r²SCAN", "starting_structure": "a measured one from the Crystallography Open Database", "before_relaxation": {"space_group": "Cmc2_1", "cell": {"a": 3.526, "b": 20.563, "c": 13.666}, "sites": [["Si", "4a", 0, 0.06, 0], ["Si", "4a", 0, 0.1707, 0.0422], ["Si", "4a", 0, 0.2019, 0.6147], ["Si", "4a", 0, 0.2048, 0.443], ["Si", "4a", 0, 0.4326, 0.9279], ["Si", "4a", 0, 0.4358, 0.0994], ["P", "4a", 0, 0.0003, 0.6423], ["P", "4a", 0, 0.1138, 0.3497], ["P", "4a", 0, 0.231, 0.9001], ["P", "4a", 0, 0.3104, 0.6447], ["P", "4a", 0, 0.3445, 0.1928], ["P", "4a", 0, 0.4588, 0.3975]]}}, "measured": ["Measured at an unlisted temperature: a = 3.526 Å, b = 20.563 Å and c = 13.666 Å (Li et al., CrystEngComm, 2017; COD 7229436). The relaxed volume is 5.7% larger. In the measured cell, the relaxed fractional coordinates put every atom within 0.15 Å of its measured place."], "notes_on_the_results": {"notes": ["Relaxed SiP: space group Cmc2_1, 24 atoms in the primitive cell, 21.82 Å³ per atom, 2.25 g/cm³", "Neighbours: Si1, Si2, Si3, Si4, Si5 and Si6 have 3 P at 2.26 to 2.30 Å and 1 Si at 2.34 to 2.35 Å [SiP₃, with angles of 101 to 115°]. P1, P2, P3, P4, P5 and P6 have 3 Si at 2.26 to 2.30 Å.", "The strongest bonds, judged by their lengths, form layers, and the shortest contact between those is P–P at 3.99 Å.", "Formation energy: −0.186 eV per atom, from Si (space group Fd-3m) and black P (space group Cmce; measured enthalpies start from red P or else from white P, which lies higher).", "Magnetism: no moments survive from a start with parallel spins.", "Band gap (r²SCAN): 1.68 eV, indirect, from a point near k = (0.08, 0.07, 0) to a point near k = (0.35, 0.93, 0). The least direct gap is 1.78 eV, at Γ. Here k is in the reciprocal axes of the conventional cell."]}, "run_times": {"this_calculation": ["ABINIT, r²SCAN single point (24 atoms, 10 k-points, spin-polarised, light settings): 6.3 min on 16 vCPUs (AMD EPYC).", "The learned potential PET-OMat, finite-difference Hessian to precondition DFT's relaxation, 2 runs (24 atoms): 12 to 13 s each on 4 vCPUs (Intel Xeon).", "ABINIT, r²SCAN relaxation, 2 runs (24 atoms): 26 min (10 k-points, 5 steps) and 72 min (81 k-points, 3 steps) on 16 vCPUs (AMD EPYC).", "ABINIT, r²SCAN single point with band energies (24 atoms, 20 k-points, bands at 123 k-points): 26 min on 16 vCPUs (Intel Xeon).", "Together these used 35 vCPU-hours."]}}